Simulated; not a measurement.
{"formula": "BiAsO4", "space_group": "P2_1/c", "property": "point defect", "of": {"defect": "O vacancy", "site": ["O", "4e", 0.3599, 0.6018, 0.0267]}, "method": {"name": "DD-RSH-CAM supercell at one k-point, with the atoms held where r²SCAN left them after a search in PBEsol, and corrected for its size", "program": "VASP 6.6.1, with our DFT code for the band gap and the permittivities, and pydefect 0.10.1 for the correction", "known_error": "Seven anion vacancies' levels were 0.2 eV from measured ones on average."}, "notes": ["Only the nearest neighbours are listed, so longer bonds may be left out.", "In our tests on nine oxides of Zn, Cd or main-group metals, DD-RSH-CAM's gap was always wider than the measured one, by 0.7 eV on average. So this gap may be too wide, and levels may lie nearer one edge or both than is given.", "The remaining notes are on the crystal's structure and ground state.", "With spin–orbit coupling a gap in r²SCAN is usually too narrow, so it needn't be nearer the real one than the gap without."], "caution": "Some of these results are doubtful; see the notes after them.", "structure": {"cell": {"a": 6.744, "b": 7.206, "c": 8.301, "beta": 126.66}, "sites": [["Bi", "4e", 0.1971, 0.1323, 0.2824], ["As", "4e", 0.3137, 0.6636, 0.202], ["O", "4e", 0.1347, 0.6433, 0.6124], ["O", "4e", 0.1629, 0.5035, 0.2372], ["O", "4e", 0.3599, 0.6018, 0.0267], ["O", "4e", 0.3878, 0.2076, 0.1084]], "relaxed_in": "r²SCAN", "starting_structure": "a measured one from the Crystallography Open Database"}, "values": {"host_band_gap_eV": 5.82, "stable_charges": [2, 0, -2], "transition_levels": [{"charges": "+2/0", "above_valence_band_eV": 3.15, "below_conduction_band_eV": 2.67}, {"charges": "0/-2", "above_valence_band_eV": 4.35, "below_conduction_band_eV": 1.47}]}, "ground_state": {"method": "r²SCAN", "program": "our DFT code", "energy_above_hull_meV_per_atom": 0, "magnetic_order": "none"}, "notes_on_the_results": {"notes": ["Charges from +2 to −2 were calculated, in a supercell of 72 atoms whose images lie 9.9 Å apart. There, at one mean-value k-point, away from Γ, VASP relaxed twelve defect structures with PBEsol, and then, with r²SCAN, the best at each charge that the defect held. A relaxation stops, often at its first step in the second functional, once it is predicted to gain under 4 meV more in the first or 8 meV in the second, and that gain is counted. One that runs out of steps may have up to 50 meV left. The size correction (after Kumagai and Oba) uses a static permittivity of 23 to 73 by axis. Of three sites it is on the one that is lowest at a charge of +2, by 0.13 and 1.26 eV in PBEsol. Its other charges were started only there, and on another site its levels may differ. Of the four sites that O has, only three were calculated.", "VASP then ran DD-RSH-CAM on five of the defect's structures and on the perfect cell, with the atoms held. Those are the states that were stable in r²SCAN or might become so, and the hybrid hasn't tested any other charge. The valence-band top is the perfect cell's highest level, moved by r²SCAN's step from its k-point to the true top, and the gap of 5.8 eV is DD-RSH-CAM's by our DFT code. These values leave out spin–orbit coupling, which narrows the ground state's gap by 0.48 eV. DD-RSH-CAM's share of exact exchange falls from 100% at short range to 22% at long range, which is the inverse of the crystal's electronic permittivity, and is half way between at 0.4 Å.", "As the Fermi level rises through the gap, the defect's charge goes from +2 to 0, then −2. (+2/0) lies 3.15 eV above the valence-band top and 2.67 eV below the conduction-band bottom. It takes more than one electron at once (negative U), and there the charge +1 lies 0.15 eV higher. (0/−2) lies 4.35 eV above the valence-band top and 1.47 eV below the conduction-band bottom. It takes more than one electron at once (negative U), and there the charge −1 lies 0.86 eV higher.", "Counting from the valence-band top, the study from r²SCAN's energies, in HSE06's gap of 4.8 eV, has (+2/0) at 2.21 eV; (0/−2) at 3.35 eV. That puts (+2/0) 2.61 eV and (0/−2) 1.47 eV below HSE06's conduction-band bottom.", "At a charge of +2, its nearest As (at first 1.72 Å away) moves about 0.8 Å outwards. At a charge of 0, its nearest As (at first 1.72 Å away) moves about 0.35 Å inwards. At a charge of −2, one O atom nearby moves 1.2 Å, and then has 2 As at 1.91 to 2.47 Å, 2 Bi at 2.25 to 2.55 Å and 1 O at 2.33 Å.", "At a charge of −2, DD-RSH-CAM leaves a force of 1.7 eV/Å, net of any in the perfect cell, on an atom, so that state might gain up to some tenths of an eV by relaxing.", "Another form of this crystal is 1 meV per atom lower, so this one may be unstable to a distortion that this supercell can't hold.", "The remaining notes are on the crystal's structure and ground state.", "Without spin–orbit coupling, a wide gap in r²SCAN of an oxide of Bi is typically within about 10% of the measured edge of absorption."]}, "run_times": {"this_property": ["Our DFT code, r²SCAN DFPT permittivity and Born charges with their ground state (24 atoms, 36 k-points, further k-points of its own for the field's response): 29 s on 16 vCPUs (AMD EPYC).", "Our DFT code, RPA@r²SCAN dielectric matrix at one q-point with its ground state (24 atoms, 2 k-points, 1,350 empty bands, 150 eV screening cutoff): 41 s on 16 vCPUs (AMD EPYC).", "Our DFT code, DD-RSH-CAM single point (24 atoms, 20 k-points): 73 s on 16 vCPUs (AMD EPYC).", "Our DFT code, DD-RSH-CAM's screened stand-in single point with band energies (24 atoms, 20 k-points, bands at 5 k-points): 2.1 min on 16 vCPUs (AMD EPYC).", "Our DFT code, r²SCAN single point (24 atoms, 36 k-points): 14 s on 4 vCPUs (AMD EPYC).", "Our DFT code, HSE06 single point with band energies (24 atoms, 20 k-points, bands at 5 k-points): 2.2 min on 16 vCPUs (AMD EPYC).", "Our DFT code, r²SCAN single point with band energies (24 atoms, 60 k-points, bands at 4 k-points): 23 s on 4 vCPUs (AMD EPYC).", "Our DFT code, r²SCAN DFPT Γ-point phonons, permittivity and Born charges with their ground state (24 atoms, 36 k-points, further k-points of its own for the field's response): 76 s on 16 vCPUs (AMD EPYC).", "pydefect, finite-size charge corrections, 18 runs: 2 to 3 s each on 4 vCPUs, summing to 41 s.", "Its runs, timed or not, include those on the perfect crystal, and the semilocal search for the defect's structures."]}}